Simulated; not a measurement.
{"formula": "K17Fe5O16", "space_group": "Cm", "property": "orbital make-up of the electronic states", "method": {"name": "r²SCAN+U (U = 2.5 eV on Fe), with Löwdin's projections of the states", "program": "our DFT code", "known_error": "In our tests on eleven compounds of Cr to Ni, VASP's U, which acts on other orbitals than our DFT code's, gave the d states 1 to 9 points more of the valence edge, in one made the lowest empty state another band's, and moved the d states' centre up by up to 0.4 eV and the anion's p down by up to 0.6 in the five where those were compared, while another choice of orbitals often changes a share by 10 to 60% of itself."}, "notes": ["Our DFT code projects the states on free atoms' orbitals, made orthogonal by Löwdin's method, and our own script averages over energy, so counts and shares are approximate.", "A shell's centre is the mean energy of the middle 80% of its filled states, over all its element's atoms, and its marks are the means around their 10% and 90% points. Its count includes its share of the bonds, so a formally empty shell has one too.", "What a shell has below the lowest energy that is counted, as in the 2s bands of N, O and F, is left out, so its count can be short.", "Energies are from the valence-band top, and states are counted down to −12 eV, or −17 for K 3p. A shell may have gaps between its marks, so its centre is a mean and needn't be a level. Weight in a distant band can pull a mark far out, and the centre too.", "The U lowers the filled states of the shell that it acts on and raises the empty ones, so these figures depend on its size.", "The shares of the highest filled and the lowest empty state are means over any states that are degenerate with them. Those within 0.3 eV can differ, since a flatter band nearby can outweigh that state.", "The remaining notes are on the crystal's structure and ground state.", "In our tests on oxides, the gap in r²SCAN with a U missed measured ones by 0.5 eV on average, and was about as often too wide as too narrow.", "r²SCAN+U can choose the wrong magnetic order, or give one to a crystal that really has none."], "caution": "Some of these results are doubtful; see the notes after them.", "values": {"filled_shells": {"K 3p": {"electrons_per_atom": 5.9, "centre_eV": -13.41, "lower_mark_eV": -13.8, "upper_mark_eV": -13.0}, "Fe 3d": {"electrons_per_atom": 5.8, "centre_eV": -4.82, "lower_mark_eV": -6.1, "upper_mark_eV": -1.1}, "O 2p": {"electrons_per_atom": 5.3, "centre_eV": -1.8, "lower_mark_eV": -3.9, "upper_mark_eV": -0.6}}, "shares_within_0.3_eV_of_the_valence_band_top_percent": {"O 2p": 77, "Fe 3d": 17, "the rest": 6}, "shares_within_0.3_eV_of_the_conduction_band_bottom_percent": {"Fe 3d": 4, "O 2p": 2, "the rest": 93}, "shares_of_the_highest_filled_state_percent": {"O 2p": 79, "Fe 3d": 17, "the rest": 4}, "shares_of_the_lowest_empty_state_percent": {"O 2p": 1, "Fe 3d": 1, "the rest": 99}, "other_spins_edge_below_the_valence_band_top_eV": 0.36, "other_spins_edge_above_the_conduction_band_bottom_eV": 0.04, "top_and_bottom_have_opposite_spins": false}, "structure": {"cell": {"a": 6.699, "b": 35.842, "c": 6.687, "beta": 119.23}, "sites": [["K", "2a", 0, 0, 0], ["K", "4b", -0.0013, 0.1683, 0.0214], ["K", "4b", 0.0394, 0.4533, 0.4156], ["K", "4b", 0.041, 0.3607, 0.4316], ["K", "4b", 0.0556, 0.2666, 0.4256], ["K", "4b", 0.4405, 0.2256, 0.873], ["K", "4b", 0.4521, 0.1376, 0.8875], ["K", "4b", 0.4548, 0.0459, 0.8734], ["K", "4b", 0.4949, 0.4158, 0.2922], ["Fe", "2a", 0.9972, 0, 0.4901], ["Fe", "4b", 0.4966, 0.4107, 0.8029], ["Fe", "4b", 0.4959, 0.3212, 0.4993], ["O", "2a", 0.2669, 0, 0.4728], ["O", "2a", 0.73, 0, 0.206], ["O", "4b", -0.0008, 0.1286, 0.6126], ["O", "4b", 0.2262, 0.3151, 0.2172], ["O", "4b", 0.2282, 0.4074, 0.8219], ["O", "4b", 0.2629, 0.0926, 0.0876], ["O", "4b", 0.2644, 0.1866, 0.4796], ["O", "4b", 0.497, 0.457, 0.6585], ["O", "4b", 0.4959, 0.2869, 0.7132]], "relaxed_in": "r²SCAN+U (U = 2.5 eV on Fe)", "starting_structure": "a calculated one from the Materials Project"}, "ground_state": {"method": "r²SCAN+U", "program": "our DFT code", "energy_above_hull_meV_per_atom": 0, "magnetic_order": "ferrimagnetic", "kind_of_order_is_decided_in_this_method": false}, "notes_on_the_results": {"notes": ["The highest energy at which K 3p holds most of the states is −12.89 eV, and the next band begins 6.45 eV above that.", "The rest of the states lies in shells that aren't named, such as most elements' outer s, or in no orbital, as between the atoms. At the conduction-band bottom it is so large that the named shells are a poor description. Most metals' empty p shells aren't projected on, so their neighbours' counts and shares take in part of that weight.", "The remaining notes are on the crystal's structure and ground state.", "The magnetic order is undecided, since the lowest states are too close to rank with confidence."]}, "run_times": {"this_property": ["Our DFT code, r²SCAN+U single point with density of states (38 atoms, 5×5×5 k-mesh, 10×10×10 k-mesh for the density of states, spin-polarised): 32 min on 16 vCPUs (AMD EPYC)."]}}